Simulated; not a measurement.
{"material": "amorphous Ga₀.₈Si₀.₂O₁.₆ on 4H-SiC", "family": "amorphous insulators on GaN and silicon carbide", "design": {"channel": "4H-SiC", "host": "Ga", "guest": "Si", "share": 0.2, "nitrogen": 0}, "what": "one periodic stack of amorphous Ga₀.₈Si₀.₂O₁.₆ and 4H-SiC(0001), with two interfaces", "formula": "Ga36C120H24O84Si129", "method": "Quenched from the melt with the learned potential PET-MAD, and partly relaxed in r²SCAN with the channel's inner planes held. The barriers use this stack's line-up, HSE06 edges for the channel, and dielectric-dependent PBE0 edges for the vibrating glass. The channel is two mirrored halves, whose backs are capped with hydrogen and face each other across a gap.", "check_against_measurements": {"summary": "Barriers for holes were compared with 18 photoemission values from three groups, mostly of simple oxides on GaN. A change of insulator within one group's values was 0.63 eV off, against 1.03 eV for predicting no change, but among the metal oxides alone it was hardly better than predicting no change. Barriers for electrons failed the same check (1.6 eV off, no better than no change), and oxynitrides, the interface's own dipole and the other properties are unchecked.", "properties": {"barrier for holes": {"bar": "missed, with an error in a change of 0.63 eV, where 0.5 was allowed and predicting no change gives 1.03", "least_change_taken_as_resolved": "0.65 eV"}}, "failed": {"barrier for electrons": "an error in a change of 1.63 eV, against a bar of 0.50 and 1.60 for predicting no change"}}, "known_limit": "Against 12 measured cases on GaN and SiC, ten of this method's conduction edges were within about 0.8 eV, as often high as low. MgO's was about 3 eV too low, and that of an oxide of Al and Ti 1.5 eV too high. So a change in the barrier for electrons between insulators was no better than predicting none.", "caveats": ["By our own rule, a cell is partly crystallised if its cations' strongest Bragg peak is over half a perfect crystal's. Glassy ones have 0.15 to 0.4 of it, and some lie between.", "The hybrid's gaps of these glasses can miss those of real films by about 2 eV either way. Silica's is 9.9 eV against a measured 8.9 (Afanas'ev and Stesmans, 2000), and MgO's barriers on GaN are 2.3 eV for holes and 0.1 for electrons, against a measured 1.2 and 2.8 (Supardan and colleagues, 2019)."], "quench_ps": 14.1, "partly_crystallised": false, "strongest_bragg_peak_of_the_cations": 0.167, "barriers_ev": {"electrons": 0.04, "holes": 2.469}, "r2scan_gap_at_one_k_point_ev": 2.229, "largest_force_left_ev_angstrom": 0.055, "structure_from_learned_potential": {"lattice_angstrom": [[9.228, 5.328, 0.0], [-9.228, 5.328, 0.0], [0.0, 0.0, 47.224]], "sites_fractional": [["Si", 0.9981, 0.5025, 0.5803], ["Si", 0.1673, 0.8326, 0.5812], ["Si", 0.0011, 0.0005, 0.5793], ["Si", 0.1673, 0.3328, 0.5822], ["Si", 0.3294, 0.6635, 0.5793], ["Si", 0.3377, 0.1705, 0.5818], ["Si", 0.4993, 0.5015, 0.5789], ["Si", 0.6666, 0.8346, 0.5798], ["Si", 0.501, 0.9964, 0.5818], ["Si", 0.6642, 0.3322, 0.5789], ["Si", 0.8332, 0.6666, 0.5791], ["Si", 0.8328, 0.169, 0.5799], ["C", 0.1658, 0.6671, 0.5666], ["C", 0.3347, 0.0013, 0.5685], ["C", 0.1682, 0.1676, 0.5681], ["C", 0.3309, 0.4979, 0.567], ["C", 0.4986, 0.8303, 0.5671], ["C", 0.4995, 0.3347, 0.5664], ["C", 0.6669, 0.668, 0.5667], ["C", 0.834, 0.0009, 0.5668], ["C", 0.6644, 0.1653, 0.5669], ["C", 0.8314, 0.4996, 0.5664], ["C", 0.0008, 0.8336, 0.567], ["C", 0.0028, 0.3359, 0.5679], ["Si", 0.1665, 0.6669, 0.5269], ["Si", 0.3338, 0.0004, 0.5279], ["Si", 0.167, 0.167, 0.5274], ["Si", 0.3322, 0.4992, 0.5269], ["Si", 0.4997, 0.833, 0.527], ["Si", 0.4996, 0.3331, 0.5267], ["Si", 0.6667, 0.6669, 0.5267], ["Si", 0.8333, 0.0001, 0.5269], ["Si", 0.6658, 0.1661, 0.5271], ["Si", 0.833, 0.4999, 0.5267], ["Si", 0.0005, 0.8334, 0.5269], ["Si", 0.0011, 0.3341, 0.5275], ["C", 0.1667, 0.5, 0.5138], ["C", 0.3333, 0.8333, 0.5138], ["C", 0.1667, 1.0, 0.5138], ["C", 0.3333, 0.3333, 0.5138], ["C", 0.5, 0.6667, 0.5138], ["C", 0.5, 0.1667, 0.5138], ["C", 0.6667, 0.5, 0.5138], ["C", 0.8333, 0.8333, 0.5138], ["C", 0.6667, 1.0, 0.5138], ["C", 0.8333, 0.3333, 0.5138], ["C", 0.0, 0.6667, 0.5138], ["C", 0.0, 0.1667, 0.5138], ["Si", 0.1667, 0.5, 0.4737], ["Si", 0.3333, 0.8333, 0.4737], ["Si", 0.1667, 1.0, 0.4737], ["Si", 0.3333, 0.3333, 0.4737], ["Si", 0.5, 0.6667, 0.4737], ["Si", 0.5, 0.1667, 0.4737], ["Si", 0.6667, 0.5, 0.4737], ["Si", 0.8333, 0.8333, 0.4737], ["Si", 0.6667, 1.0, 0.4737], ["Si", 0.8333, 0.3333, 0.4737], ["Si", 0.0, 0.6667, 0.4737], ["Si", 0.0, 0.1667, 0.4737], ["C", 0.1667, 0.6667, 0.4603], ["C", 0.3333, 0.0, 0.4603], ["C", 0.1667, 0.1667, 0.4603], ["C", 0.3333, 0.5, 0.4603], ["C", 0.5, 0.8333, 0.4603], ["C", 0.5, 0.3333, 0.4603], ["C", 0.6667, 0.6667, 0.4603], ["C", 0.8333, 0.0, 0.4603], ["C", 0.6667, 0.1667, 0.4603], ["C", 0.8333, 0.5, 0.4603], ["C", 0.0, 0.8333, 0.4603], ["C", 0.0, 0.3333, 0.4603], ["Si", 0.1667, 0.6667, 0.4203], ["Si", 0.3333, 0.0, 0.4203], ["Si", 0.1667, 0.1667, 0.4203], ["Si", 0.3333, 0.5, 0.4203], ["Si", 0.5, 0.8333, 0.4203], ["Si", 0.5, 0.3333, 0.4203], ["Si", 0.6667, 0.6667, 0.4203], ["Si", 0.8333, 0.0, 0.4203], ["Si", 0.6667, 0.1667, 0.4203], ["Si", 0.8333, 0.5, 0.4203], ["Si", 0.0, 0.8333, 0.4203], ["Si", 0.0, 0.3333, 0.4203], ["C", 1.0, 0.5, 0.4071], ["C", 0.1667, 0.8333, 0.4071], ["C", 0.0, 0.0, 0.4071], ["C", 0.1667, 0.3333, 0.4071], ["C", 0.3333, 0.6667, 0.4071], ["C", 0.3333, 0.1667, 0.4071], ["C", 0.5, 0.5, 0.4071], ["C", 0.6667, 0.8333, 0.4071], ["C", 0.5, 1.0, 0.4071], ["C", 0.6667, 0.3333, 0.4071], ["C", 0.8333, 0.6667, 0.4071], ["C", 0.8333, 0.1667, 0.4071], ["Si", 1.0, 0.5, 0.367], ["Si", 0.1667, 0.8333, 0.367], ["Si", 0.0, 0.0, 0.367], ["Si", 0.1667, 0.3333, 0.367], ["Si", 0.3333, 0.6667, 0.367], ["Si", 0.3333, 0.1667, 0.367], ["Si", 0.5, 0.5, 0.367], ["Si", 0.6667, 0.8333, 0.367], ["Si", 0.5, 1.0, 0.367], ["Si", 0.6667, 0.3333, 0.367], ["Si", 0.8333, 0.6667, 0.367], ["Si", 0.8333, 0.1667, 0.367], ["C", 0.1667, 0.6667, 0.3537], ["C", 0.3333, 0.0, 0.3537], ["C", 0.1667, 0.1667, 0.3537], ["C", 0.3333, 0.5, 0.3537], ["C", 0.5, 0.8333, 0.3537], ["C", 0.5, 0.3333, 0.3537], ["C", 0.6667, 0.6667, 0.3537], ["C", 0.8333, 0.0, 0.3537], ["C", 0.6667, 0.1667, 0.3537], ["C", 0.8333, 0.5, 0.3537], ["C", 0.0, 0.8333, 0.3537], ["C", 0.0, 0.3333, 0.3537], ["H", 0.1667, 0.6667, 0.331], ["H", 0.3333, 0.0, 0.331], ["H", 0.1667, 0.1667, 0.331], ["H", 0.3333, 0.5, 0.331], ["H", 0.5, 0.8333, 0.331], ["H", 0.5, 0.3333, 0.331], ["H", 0.6667, 0.6667, 0.331], ["H", 0.8333, 0.0, 0.331], ["H", 0.6667, 0.1667, 0.331], ["H", 0.8333, 0.5, 0.331], ["H", 0.0, 0.8333, 0.331], ["H", 0.0, 0.3333, 0.331], ["Si", 0.9966, 0.5032, 0.0009], ["Si", 0.1669, 0.8381, 0.0006], ["Si", 0.0041, 0.0108, 0.9968], ["Si", 0.1687, 0.3403, 0.001], ["Si", 0.3324, 0.6698, 0.0015], ["Si", 0.3335, 0.1681, 0.0006], ["Si", 0.5008, 0.5047, 0.9989], ["Si", 0.6676, 0.8367, 0.999], ["Si", 0.4969, 0.0031, 0.9998], ["Si", 0.666, 0.338, 0.9994], ["Si", 0.8342, 0.6695, 0.9985], ["Si", 0.8317, 0.1701, 0.9985], ["C", 0.165, 0.6692, 0.0134], ["C", 0.3329, 0.0027, 0.0147], ["C", 0.1682, 0.1724, 0.0128], ["C", 0.3345, 0.5044, 0.014], ["C", 0.4999, 0.837, 0.0129], ["C", 0.4988, 0.3367, 0.0126], ["C", 0.6678, 0.6699, 0.0127], ["C", 0.8349, 0.0046, 0.0116], ["C", 0.6655, 0.1689, 0.0124], ["C", 0.8327, 0.5033, 0.0137], ["C", 0.9999, 0.8401, 0.0116], ["C", 0.9989, 0.3362, 0.013], ["Si", 0.1663, 0.6671, 0.0535], ["Si", 0.3334, 0.0005, 0.0538], ["Si", 0.1667, 0.1672, 0.0531], ["Si", 0.3339, 0.5006, 0.0536], ["Si", 0.5002, 0.8341, 0.0532], ["Si", 0.4999, 0.3342, 0.0529], ["Si", 0.667, 0.6671, 0.0527], ["Si", 0.8338, 0.0006, 0.0524], ["Si", 0.6665, 0.1669, 0.0528], ["Si", 0.833, 0.5006, 0.0533], ["Si", 0.9996, 0.835, 0.0524], ["Si", 0.9993, 0.3334, 0.0532], ["C", 0.1667, 0.5, 0.0665], ["C", 0.3333, 0.8333, 0.0665], ["C", 0.1667, 1.0, 0.0665], ["C", 0.3333, 0.3333, 0.0665], ["C", 0.5, 0.6667, 0.0665], ["C", 0.5, 0.1667, 0.0665], ["C", 0.6667, 0.5, 0.0665], ["C", 0.8333, 0.8333, 0.0665], ["C", 0.6667, 1.0, 0.0665], ["C", 0.8333, 0.3333, 0.0665], ["C", 0.0, 0.6667, 0.0665], ["C", 0.0, 0.1667, 0.0665], ["Si", 0.1667, 0.5, 0.1066], ["Si", 0.3333, 0.8333, 0.1066], ["Si", 0.1667, 1.0, 0.1066], ["Si", 0.3333, 0.3333, 0.1066], ["Si", 0.5, 0.6667, 0.1066], ["Si", 0.5, 0.1667, 0.1066], ["Si", 0.6667, 0.5, 0.1066], ["Si", 0.8333, 0.8333, 0.1066], ["Si", 0.6667, 1.0, 0.1066], ["Si", 0.8333, 0.3333, 0.1066], ["Si", 0.0, 0.6667, 0.1066], ["Si", 0.0, 0.1667, 0.1066], ["C", 0.1667, 0.6667, 0.12], ["C", 0.3333, 0.0, 0.12], ["C", 0.1667, 0.1667, 0.12], ["C", 0.3333, 0.5, 0.12], ["C", 0.5, 0.8333, 0.12], ["C", 0.5, 0.3333, 0.12], ["C", 0.6667, 0.6667, 0.12], ["C", 0.8333, 0.0, 0.12], ["C", 0.6667, 0.1667, 0.12], ["C", 0.8333, 0.5, 0.12], ["C", 0.0, 0.8333, 0.12], ["C", 0.0, 0.3333, 0.12], ["Si", 0.1667, 0.6667, 0.16], ["Si", 0.3333, 0.0, 0.16], ["Si", 0.1667, 0.1667, 0.16], ["Si", 0.3333, 0.5, 0.16], ["Si", 0.5, 0.8333, 0.16], ["Si", 0.5, 0.3333, 0.16], ["Si", 0.6667, 0.6667, 0.16], ["Si", 0.8333, 0.0, 0.16], ["Si", 0.6667, 0.1667, 0.16], ["Si", 0.8333, 0.5, 0.16], ["Si", 0.0, 0.8333, 0.16], ["Si", 0.0, 0.3333, 0.16], ["C", 1.0, 0.5, 0.1732], ["C", 0.1667, 0.8333, 0.1732], ["C", 0.0, 0.0, 0.1732], ["C", 0.1667, 0.3333, 0.1732], ["C", 0.3333, 0.6667, 0.1732], ["C", 0.3333, 0.1667, 0.1732], ["C", 0.5, 0.5, 0.1732], ["C", 0.6667, 0.8333, 0.1732], ["C", 0.5, 1.0, 0.1732], ["C", 0.6667, 0.3333, 0.1732], ["C", 0.8333, 0.6667, 0.1732], ["C", 0.8333, 0.1667, 0.1732], ["Si", 1.0, 0.5, 0.2133], ["Si", 0.1667, 0.8333, 0.2133], ["Si", 0.0, 0.0, 0.2133], ["Si", 0.1667, 0.3333, 0.2133], ["Si", 0.3333, 0.6667, 0.2133], ["Si", 0.3333, 0.1667, 0.2133], ["Si", 0.5, 0.5, 0.2133], ["Si", 0.6667, 0.8333, 0.2133], ["Si", 0.5, 1.0, 0.2133], ["Si", 0.6667, 0.3333, 0.2133], ["Si", 0.8333, 0.6667, 0.2133], ["Si", 0.8333, 0.1667, 0.2133], ["C", 0.1667, 0.6667, 0.2266], ["C", 0.3333, 0.0, 0.2266], ["C", 0.1667, 0.1667, 0.2266], ["C", 0.3333, 0.5, 0.2266], ["C", 0.5, 0.8333, 0.2266], ["C", 0.5, 0.3333, 0.2266], ["C", 0.6667, 0.6667, 0.2266], ["C", 0.8333, 0.0, 0.2266], ["C", 0.6667, 0.1667, 0.2266], ["C", 0.8333, 0.5, 0.2266], ["C", 0.0, 0.8333, 0.2266], ["C", 0.0, 0.3333, 0.2266], ["H", 0.1667, 0.6667, 0.2493], ["H", 0.3333, 0.0, 0.2493], ["H", 0.1667, 0.1667, 0.2493], ["H", 0.3333, 0.5, 0.2493], ["H", 0.5, 0.8333, 0.2493], ["H", 0.5, 0.3333, 0.2493], ["H", 0.6667, 0.6667, 0.2493], ["H", 0.8333, 0.0, 0.2493], ["H", 0.6667, 0.1667, 0.2493], ["H", 0.8333, 0.5, 0.2493], ["H", 0.0, 0.8333, 0.2493], ["H", 0.0, 0.3333, 0.2493], ["Ga", 0.7012, 0.0294, 0.7395], ["O", 0.7256, 0.8816, 0.7211], ["Ga", 0.7787, 0.3883, 0.8866], ["O", 0.2346, 0.9723, 0.8092], ["O", 0.0164, 0.4701, 0.7103], ["Ga", 0.1254, 0.155, 0.6402], ["O", 0.3656, 0.8478, 0.6646], ["Ga", 0.1075, 0.4075, 0.8851], ["O", 0.1987, 0.3108, 0.7052], ["O", 0.4727, 0.004, 0.965], ["O", 0.8338, 0.1777, 0.9638], ["Si", 0.0043, 0.5067, 0.6778], ["O", 0.9476, 0.6089, 0.7596], ["O", 0.0201, 0.0401, 0.9626], ["O", 0.4233, 0.3699, 0.8551], ["Ga", 0.6572, 0.881, 0.8995], ["O", 0.7611, 0.0785, 0.8348], ["O", 0.6758, 0.4789, 0.6575], ["O", 0.4929, 0.5022, 0.6139], ["O", 0.5524, 0.8796, 0.7666], ["O", 0.8053, 0.5573, 0.9072], ["O", 0.2097, 0.1168, 0.6696], ["Ga", 0.6033, 0.6892, 0.7301], ["O", 0.8, 0.1117, 0.7743], ["Ga", 0.1265, 0.197, 0.9397], ["O", 0.6524, 0.5639, 0.8189], ["O", 0.6897, 0.0104, 0.6662], ["O", 0.5069, 0.98, 0.6155], ["Ga", 0.3852, 0.8732, 0.7508], ["O", 0.4779, 0.6897, 0.66], ["Ga", 0.8327, 0.8319, 0.6311], ["Si", 0.8645, 0.7268, 0.8928], ["Ga", 0.5022, 0.6736, 0.949], ["O", 0.8411, 0.6593, 0.9644], ["O", 0.0, 0.9952, 0.615], ["O", 0.0787, 0.3975, 0.7556], ["Ga", 0.9626, 0.1526, 0.8374], ["O", 0.494, 0.5137, 0.9645], ["O", 0.1813, 0.3313, 0.618], ["Ga", 0.8168, 0.4968, 0.9458], ["O", 0.4021, 0.0544, 0.7656], ["O", 0.6744, 0.8016, 0.8096], ["O", 0.2793, 0.5558, 0.8635], ["O", 0.7248, 0.6139, 0.7177], ["Ga", 0.5049, 0.3558, 0.636], ["Si", 0.9359, 0.4492, 0.8314], ["O", 0.6158, 0.2479, 0.8672], ["O", 0.3267, 0.6587, 0.966], ["O", 0.8317, 0.1746, 0.6133], ["O", 0.3838, 0.3845, 0.6629], ["O", 0.9973, 0.506, 0.9652], ["O", 0.7712, 0.3946, 0.824], ["O", 0.9871, 0.5164, 0.6144], ["O", 0.1662, 0.571, 0.664], ["O", 0.4629, 0.243, 0.8076], ["Ga", 0.0626, 0.7238, 0.7929], ["O", 0.6264, 0.6144, 0.7654], ["O", 0.0064, 0.2597, 0.919], ["O", 0.5099, 0.022, 0.8163], ["O", 0.66, 0.3435, 0.6139], ["Ga", 0.5911, 0.3704, 0.833], ["O", 0.2667, 0.2711, 0.9138], ["O", 0.3253, 0.1434, 0.9658], ["Ga", 0.3612, 0.7113, 0.6922], ["O", 0.5406, 0.0341, 0.7242], ["Ga", 0.8259, 0.4899, 0.6346], ["Ga", 0.7527, 0.5284, 0.7506], ["Si", 0.2022, 0.9164, 0.8916], ["O", 0.1692, 0.3541, 0.9656], ["O", 0.7711, 0.8013, 0.9011], ["Ga", 0.9848, 0.2616, 0.783], ["O", 0.9659, 0.1282, 0.6622], ["Si", 0.2991, 0.2587, 0.6897], ["O", 0.2199, 0.7371, 0.7735], ["O", 0.7308, 0.0652, 0.9113], ["O", 0.0327, 0.8322, 0.9018], ["O", 0.408, 0.5547, 0.8047], ["O", 0.069, 0.1645, 0.8015], ["O", 0.1203, 0.2681, 0.862], ["O", 0.181, 0.5551, 0.9116], ["O", 0.9506, 0.6233, 0.6707], ["O", 0.537, 0.891, 0.871], ["O", 0.9466, 0.4196, 0.8668], ["Ga", 0.8262, 0.9855, 0.6889], ["O", 0.953, 0.8133, 0.7989], ["Ga", 0.6579, 0.9733, 0.8002], ["Si", 0.4041, 0.0769, 0.8003], ["O", 0.188, 0.8533, 0.9661], ["Ga", 0.8236, 0.7729, 0.8299], ["Ga", 0.1102, 0.5964, 0.7448], ["O", 0.2424, 0.8047, 0.8778], ["Ga", 0.3526, 0.4791, 0.8396], ["O", 0.9538, 0.971, 0.8416], ["Ga", 0.5359, 0.8784, 0.6444], ["Ga", 0.3484, 0.7227, 0.8865], ["Ga", 0.8345, 0.1824, 0.6507], ["Ga", 0.6005, 0.0706, 0.8536], ["O", 0.2578, 0.7456, 0.7213], ["O", 0.668, 0.3379, 0.7487], ["O", 0.4833, 0.7278, 0.9136], ["O", 0.843, 0.6786, 0.86], ["Ga", 0.0833, 0.0035, 0.8115], ["O", 0.0455, 0.6119, 0.823], ["O", 0.8325, 0.6705, 0.6144], ["Si", 0.8385, 0.2004, 0.9299], ["O", 0.4262, 0.6277, 0.7176], ["O", 0.3153, 0.6479, 0.6144], ["O", 0.8734, 0.3639, 0.6616], ["Si", 0.5794, 0.6308, 0.7979], ["Ga", 0.1575, 0.5106, 0.9482], ["Ga", 0.0447, 0.3092, 0.7201], ["O", 0.8129, 0.336, 0.9217], ["O", 0.6765, 0.8377, 0.6149], ["Ga", 0.7826, 0.6328, 0.6818], ["O", 0.6545, 0.8327, 0.9648], ["O", 0.163, 0.8234, 0.6155], ["Ga", 0.2694, 0.2255, 0.8775], ["O", 0.6709, 0.3483, 0.9656], ["O", 0.8273, 0.8183, 0.6693], ["O", 0.309, 0.9921, 0.9193], ["O", 0.2365, 0.0471, 0.8698], ["O", 0.9897, 0.3404, 0.8181], ["Ga", 0.5093, 0.1874, 0.734], ["Si", 0.3257, 0.9994, 0.9528], ["Ga", 0.2254, 0.733, 0.6388], ["O", 0.4113, 0.2418, 0.7096], ["O", 0.8703, 0.1468, 0.7147], ["O", 0.3499, 0.1946, 0.6162], ["Ga", 0.3628, 0.5243, 0.6394]]}, "structure_after_r2scan": {"lattice_angstrom": [[9.228, 5.328, 0.0], [-9.228, 5.328, 0.0], [0.0, 0.0, 47.224]], "sites_fractional": [["Si", 0.9989, 0.5008, 0.5804], ["Si", 0.1685, 0.831, 0.5817], ["Si", 0.002, 0.999, 0.5794], ["Si", 0.1688, 0.3327, 0.5823], ["Si", 0.3309, 0.6628, 0.5793], ["Si", 0.3369, 0.1685, 0.5818], ["Si", 0.5008, 0.5005, 0.5791], ["Si", 0.6682, 0.8335, 0.58], ["Si", 0.5025, 0.9948, 0.5821], ["Si", 0.6645, 0.3302, 0.579], ["Si", 0.8342, 0.6648, 0.5793], ["Si", 0.8343, 0.1679, 0.5801], ["C", 0.1666, 0.6659, 0.5668], ["C", 0.3357, 0.0001, 0.5689], ["C", 0.1683, 0.1665, 0.5682], ["C", 0.3327, 0.4974, 0.5671], ["C", 0.5, 0.8294, 0.5671], ["C", 0.4999, 0.3331, 0.5666], ["C", 0.6681, 0.6668, 0.5669], ["C", 0.8351, 0.0001, 0.567], ["C", 0.6656, 0.164, 0.5671], ["C", 0.8319, 0.4978, 0.5665], ["C", 0.002, 0.8322, 0.5673], ["C", 0.0037, 0.3349, 0.568], ["Si", 0.1666, 0.6667, 0.5271], ["Si", 0.3339, 0.0002, 0.528], ["Si", 0.167, 0.1668, 0.5275], ["Si", 0.3325, 0.4991, 0.527], ["Si", 0.5, 0.8327, 0.5271], ["Si", 0.4996, 0.3328, 0.5268], ["Si", 0.6668, 0.6667, 0.5268], ["Si", 0.8335, 0.9999, 0.527], ["Si", 0.6659, 0.1658, 0.5272], ["Si", 0.8331, 0.4996, 0.5267], ["Si", 0.0006, 0.8331, 0.5271], ["Si", 0.0013, 0.334, 0.5275], ["C", 0.1667, 0.5, 0.5138], ["C", 0.3333, 0.8333, 0.5138], ["C", 0.1667, 1.0, 0.5138], ["C", 0.3333, 0.3333, 0.5138], ["C", 0.5, 0.6667, 0.5138], ["C", 0.5, 0.1667, 0.5138], ["C", 0.6667, 0.5, 0.5138], ["C", 0.8333, 0.8333, 0.5138], ["C", 0.6667, 1.0, 0.5138], ["C", 0.8333, 0.3333, 0.5138], ["C", 0.0, 0.6667, 0.5138], ["C", 0.0, 0.1667, 0.5138], ["Si", 0.1667, 0.5, 0.4737], ["Si", 0.3333, 0.8333, 0.4737], ["Si", 0.1667, 1.0, 0.4737], ["Si", 0.3333, 0.3333, 0.4737], ["Si", 0.5, 0.6667, 0.4737], ["Si", 0.5, 0.1667, 0.4737], ["Si", 0.6667, 0.5, 0.4737], ["Si", 0.8333, 0.8333, 0.4737], ["Si", 0.6667, 1.0, 0.4737], ["Si", 0.8333, 0.3333, 0.4737], ["Si", 0.0, 0.6667, 0.4737], ["Si", 0.0, 0.1667, 0.4737], ["C", 0.1667, 0.6667, 0.4603], ["C", 0.3333, 0.0, 0.4603], ["C", 0.1667, 0.1667, 0.4603], ["C", 0.3333, 0.5, 0.4603], ["C", 0.5, 0.8333, 0.4603], ["C", 0.5, 0.3333, 0.4603], ["C", 0.6667, 0.6667, 0.4603], ["C", 0.8333, 0.0, 0.4603], ["C", 0.6667, 0.1667, 0.4603], ["C", 0.8333, 0.5, 0.4603], ["C", 0.0, 0.8333, 0.4603], ["C", 0.0, 0.3333, 0.4603], ["Si", 0.1667, 0.6667, 0.4203], ["Si", 0.3333, 0.0, 0.4203], ["Si", 0.1667, 0.1667, 0.4203], ["Si", 0.3333, 0.5, 0.4203], ["Si", 0.5, 0.8333, 0.4203], ["Si", 0.5, 0.3333, 0.4203], ["Si", 0.6667, 0.6667, 0.4203], ["Si", 0.8333, 0.0, 0.4203], ["Si", 0.6667, 0.1667, 0.4203], ["Si", 0.8333, 0.5, 0.4203], ["Si", 0.0, 0.8333, 0.4203], ["Si", 0.0, 0.3333, 0.4203], ["C", 1.0, 0.5, 0.4071], ["C", 0.1667, 0.8333, 0.4071], ["C", 0.0, 0.0, 0.4071], ["C", 0.1667, 0.3333, 0.4071], ["C", 0.3333, 0.6667, 0.4071], ["C", 0.3333, 0.1667, 0.4071], ["C", 0.5, 0.5, 0.4071], ["C", 0.6667, 0.8333, 0.4071], ["C", 0.5, 1.0, 0.4071], ["C", 0.6667, 0.3333, 0.4071], ["C", 0.8333, 0.6667, 0.4071], ["C", 0.8333, 0.1667, 0.4071], ["Si", 1.0, 0.5, 0.367], ["Si", 0.1667, 0.8333, 0.367], ["Si", 0.0, 0.0, 0.367], ["Si", 0.1667, 0.3333, 0.367], ["Si", 0.3333, 0.6667, 0.367], ["Si", 0.3333, 0.1667, 0.367], ["Si", 0.5, 0.5, 0.367], ["Si", 0.6667, 0.8333, 0.367], ["Si", 0.5, 1.0, 0.367], ["Si", 0.6667, 0.3333, 0.367], ["Si", 0.8333, 0.6667, 0.367], ["Si", 0.8333, 0.1667, 0.367], ["C", 0.1667, 0.6667, 0.3537], ["C", 0.3333, 0.0, 0.3537], ["C", 0.1667, 0.1667, 0.3537], ["C", 0.3333, 0.5, 0.3537], ["C", 0.5, 0.8333, 0.3537], ["C", 0.5, 0.3333, 0.3537], ["C", 0.6667, 0.6667, 0.3537], ["C", 0.8333, 0.0, 0.3537], ["C", 0.6667, 0.1667, 0.3537], ["C", 0.8333, 0.5, 0.3537], ["C", 0.0, 0.8333, 0.3537], ["C", 0.0, 0.3333, 0.3537], ["H", 0.1667, 0.6667, 0.331], ["H", 0.3333, 0.0, 0.331], ["H", 0.1667, 0.1667, 0.331], ["H", 0.3333, 0.5, 0.331], ["H", 0.5, 0.8333, 0.331], ["H", 0.5, 0.3333, 0.331], ["H", 0.6667, 0.6667, 0.331], ["H", 0.8333, 0.0, 0.331], ["H", 0.6667, 0.1667, 0.331], ["H", 0.8333, 0.5, 0.331], ["H", 0.0, 0.8333, 0.331], ["H", 0.0, 0.3333, 0.331], ["Si", 0.9958, 0.5, 0.0011], ["Si", 0.1655, 0.8349, 0.0008], ["Si", 0.0025, 0.0065, 0.9974], ["Si", 0.1676, 0.3367, 0.0013], ["Si", 0.3312, 0.6669, 0.0016], ["Si", 0.3323, 0.1652, 0.0007], ["Si", 0.4995, 0.5012, 0.9994], ["Si", 0.6663, 0.8336, 0.9991], ["Si", 0.496, 0.0005, 1.0], ["Si", 0.6649, 0.3346, 0.9996], ["Si", 0.8331, 0.6659, 0.9984], ["Si", 0.8304, 0.166, 0.9989], ["C", 0.164, 0.6666, 0.0133], ["C", 0.3319, 0.0001, 0.0147], ["C", 0.1674, 0.1695, 0.0129], ["C", 0.3332, 0.5016, 0.0141], ["C", 0.4989, 0.8347, 0.0129], ["C", 0.4979, 0.3335, 0.0127], ["C", 0.6673, 0.6674, 0.0127], ["C", 0.8335, 0.0012, 0.0118], ["C", 0.6649, 0.1663, 0.0124], ["C", 0.8318, 0.5003, 0.0137], ["C", 0.9986, 0.8365, 0.0117], ["C", 0.9977, 0.3331, 0.0129], ["Si", 0.1661, 0.6666, 0.0535], ["Si", 0.3332, 0.0001, 0.0538], ["Si", 0.1667, 0.1669, 0.0531], ["Si", 0.3337, 0.5001, 0.0536], ["Si", 0.4999, 0.8337, 0.0531], ["Si", 0.4996, 0.3335, 0.053], ["Si", 0.6671, 0.6667, 0.0527], ["Si", 0.8335, 0.9998, 0.0525], ["Si", 0.6663, 0.1663, 0.0528], ["Si", 0.8329, 0.5001, 0.0533], ["Si", 0.9992, 0.8342, 0.0525], ["Si", 0.999, 0.3328, 0.0532], ["C", 0.1667, 0.5, 0.0665], ["C", 0.3333, 0.8333, 0.0665], ["C", 0.1667, 1.0, 0.0665], ["C", 0.3333, 0.3333, 0.0665], ["C", 0.5, 0.6667, 0.0665], ["C", 0.5, 0.1667, 0.0665], ["C", 0.6667, 0.5, 0.0665], ["C", 0.8333, 0.8333, 0.0665], ["C", 0.6667, 1.0, 0.0665], ["C", 0.8333, 0.3333, 0.0665], ["C", 0.0, 0.6667, 0.0665], ["C", 0.0, 0.1667, 0.0665], ["Si", 0.1667, 0.5, 0.1066], ["Si", 0.3333, 0.8333, 0.1066], ["Si", 0.1667, 1.0, 0.1066], ["Si", 0.3333, 0.3333, 0.1066], ["Si", 0.5, 0.6667, 0.1066], ["Si", 0.5, 0.1667, 0.1066], ["Si", 0.6667, 0.5, 0.1066], ["Si", 0.8333, 0.8333, 0.1066], ["Si", 0.6667, 1.0, 0.1066], ["Si", 0.8333, 0.3333, 0.1066], ["Si", 0.0, 0.6667, 0.1066], ["Si", 0.0, 0.1667, 0.1066], ["C", 0.1667, 0.6667, 0.12], ["C", 0.3333, 0.0, 0.12], ["C", 0.1667, 0.1667, 0.12], ["C", 0.3333, 0.5, 0.12], ["C", 0.5, 0.8333, 0.12], ["C", 0.5, 0.3333, 0.12], ["C", 0.6667, 0.6667, 0.12], ["C", 0.8333, 0.0, 0.12], ["C", 0.6667, 0.1667, 0.12], ["C", 0.8333, 0.5, 0.12], ["C", 0.0, 0.8333, 0.12], ["C", 0.0, 0.3333, 0.12], ["Si", 0.1667, 0.6667, 0.16], ["Si", 0.3333, 0.0, 0.16], ["Si", 0.1667, 0.1667, 0.16], ["Si", 0.3333, 0.5, 0.16], ["Si", 0.5, 0.8333, 0.16], ["Si", 0.5, 0.3333, 0.16], ["Si", 0.6667, 0.6667, 0.16], ["Si", 0.8333, 0.0, 0.16], ["Si", 0.6667, 0.1667, 0.16], ["Si", 0.8333, 0.5, 0.16], ["Si", 0.0, 0.8333, 0.16], ["Si", 0.0, 0.3333, 0.16], ["C", 1.0, 0.5, 0.1732], ["C", 0.1667, 0.8333, 0.1732], ["C", 0.0, 0.0, 0.1732], ["C", 0.1667, 0.3333, 0.1732], ["C", 0.3333, 0.6667, 0.1732], ["C", 0.3333, 0.1667, 0.1732], ["C", 0.5, 0.5, 0.1732], ["C", 0.6667, 0.8333, 0.1732], ["C", 0.5, 1.0, 0.1732], ["C", 0.6667, 0.3333, 0.1732], ["C", 0.8333, 0.6667, 0.1732], ["C", 0.8333, 0.1667, 0.1732], ["Si", 1.0, 0.5, 0.2133], ["Si", 0.1667, 0.8333, 0.2133], ["Si", 0.0, 0.0, 0.2133], ["Si", 0.1667, 0.3333, 0.2133], ["Si", 0.3333, 0.6667, 0.2133], ["Si", 0.3333, 0.1667, 0.2133], ["Si", 0.5, 0.5, 0.2133], ["Si", 0.6667, 0.8333, 0.2133], ["Si", 0.5, 1.0, 0.2133], ["Si", 0.6667, 0.3333, 0.2133], ["Si", 0.8333, 0.6667, 0.2133], ["Si", 0.8333, 0.1667, 0.2133], ["C", 0.1667, 0.6667, 0.2266], ["C", 0.3333, 0.0, 0.2266], ["C", 0.1667, 0.1667, 0.2266], ["C", 0.3333, 0.5, 0.2266], ["C", 0.5, 0.8333, 0.2266], ["C", 0.5, 0.3333, 0.2266], ["C", 0.6667, 0.6667, 0.2266], ["C", 0.8333, 0.0, 0.2266], ["C", 0.6667, 0.1667, 0.2266], ["C", 0.8333, 0.5, 0.2266], ["C", 0.0, 0.8333, 0.2266], ["C", 0.0, 0.3333, 0.2266], ["H", 0.1667, 0.6667, 0.2493], ["H", 0.3333, 0.0, 0.2493], ["H", 0.1667, 0.1667, 0.2493], ["H", 0.3333, 0.5, 0.2493], ["H", 0.5, 0.8333, 0.2493], ["H", 0.5, 0.3333, 0.2493], ["H", 0.6667, 0.6667, 0.2493], ["H", 0.8333, 0.0, 0.2493], ["H", 0.6667, 0.1667, 0.2493], ["H", 0.8333, 0.5, 0.2493], ["H", 0.0, 0.8333, 0.2493], ["H", 0.0, 0.3333, 0.2493], ["Ga", 0.7066, 0.014, 0.7397], ["O", 0.7346, 0.87, 0.7214], ["Ga", 0.7776, 0.3705, 0.887], ["O", 0.2343, 0.952, 0.8088], ["O", 0.0255, 0.4575, 0.71], ["Ga", 0.1405, 0.1508, 0.6397], ["O", 0.3748, 0.8439, 0.6652], ["Ga", 0.1045, 0.3856, 0.8861], ["O", 0.2068, 0.2951, 0.7073], ["O", 0.471, 0.0003, 0.9652], ["O", 0.8302, 0.1669, 0.9641], ["Si", 0.0115, 0.4993, 0.6778], ["O", 0.9508, 0.5896, 0.7597], ["O", 0.0184, 0.0331, 0.963], ["O", 0.4215, 0.3508, 0.8553], ["Ga", 0.6551, 0.8633, 0.8992], ["O", 0.7596, 0.057, 0.8351], ["O", 0.6813, 0.4739, 0.6581], ["O", 0.4955, 0.4992, 0.6143], ["O", 0.5547, 0.8613, 0.7666], ["O", 0.8059, 0.5415, 0.9075], ["O", 0.2144, 0.1046, 0.6699], ["Ga", 0.6105, 0.6776, 0.7303], ["O", 0.8022, 0.0935, 0.7747], ["Ga", 0.1287, 0.1893, 0.9406], ["O", 0.6504, 0.5435, 0.8193], ["O", 0.6997, 0.0018, 0.6658], ["O", 0.5081, 0.975, 0.6159], ["Ga", 0.3889, 0.856, 0.7508], ["O", 0.4799, 0.6798, 0.6596], ["Ga", 0.8369, 0.828, 0.6311], ["Si", 0.8635, 0.7086, 0.8927], ["Ga", 0.5004, 0.6667, 0.9497], ["O", 0.8395, 0.6523, 0.9644], ["O", 0.0029, 0.9928, 0.6152], ["O", 0.0807, 0.3809, 0.7561], ["Ga", 0.9608, 0.13, 0.8377], ["O", 0.4914, 0.5069, 0.9649], ["O", 0.1853, 0.3325, 0.6183], ["Ga", 0.8166, 0.4887, 0.9464], ["O", 0.4039, 0.0364, 0.7655], ["O", 0.6752, 0.7823, 0.8098], ["O", 0.2787, 0.5354, 0.864], ["O", 0.7326, 0.603, 0.718], ["Ga", 0.5083, 0.3542, 0.6362], ["Si", 0.9365, 0.4295, 0.832], ["O", 0.6158, 0.2289, 0.8671], ["O", 0.3248, 0.6538, 0.966], ["O", 0.834, 0.1733, 0.6136], ["O", 0.384, 0.3742, 0.6632], ["O", 0.9964, 0.5011, 0.9651], ["O", 0.7725, 0.379, 0.8246], ["O", 0.9884, 0.513, 0.6146], ["O", 0.1738, 0.5676, 0.664], ["O", 0.4619, 0.2223, 0.8081], ["Ga", 0.066, 0.703, 0.7932], ["O", 0.6286, 0.5978, 0.7656], ["O", 0.0036, 0.2439, 0.9192], ["O", 0.5095, 0.0021, 0.8161], ["O", 0.6585, 0.3382, 0.6142], ["Ga", 0.59, 0.3491, 0.8334], ["O", 0.2646, 0.2619, 0.9138], ["O", 0.3221, 0.1384, 0.9657], ["Ga", 0.3681, 0.7023, 0.6917], ["O", 0.5464, 0.0188, 0.7245], ["Ga", 0.827, 0.4795, 0.6347], ["Ga", 0.7568, 0.5131, 0.7504], ["Si", 0.2005, 0.9021, 0.8921], ["O", 0.1681, 0.348, 0.9657], ["O", 0.7658, 0.7795, 0.9001], ["Ga", 0.9873, 0.2436, 0.7834], ["O", 0.9794, 0.1265, 0.6626], ["Si", 0.3053, 0.2462, 0.6899], ["O", 0.2238, 0.719, 0.7736], ["O", 0.7302, 0.0472, 0.9114], ["O", 0.0307, 0.8159, 0.9022], ["O", 0.4084, 0.5366, 0.8048], ["O", 0.0672, 0.1423, 0.8019], ["O", 0.1146, 0.2454, 0.8627], ["O", 0.1789, 0.5386, 0.9116], ["O", 0.9582, 0.6168, 0.6723], ["O", 0.5347, 0.872, 0.8707], ["O", 0.9454, 0.4, 0.8673], ["Ga", 0.835, 0.9779, 0.6889], ["O", 0.9536, 0.7893, 0.7993], ["Ga", 0.6586, 0.9537, 0.8003], ["Si", 0.4042, 0.0572, 0.8002], ["O", 0.1864, 0.8488, 0.9663], ["Ga", 0.823, 0.7495, 0.83], ["Ga", 0.1146, 0.5802, 0.7448], ["O", 0.2438, 0.7914, 0.879], ["Ga", 0.3546, 0.4629, 0.8398], ["O", 0.9515, 0.9481, 0.8415], ["Ga", 0.5432, 0.873, 0.644], ["Ga", 0.344, 0.7024, 0.8869], ["Ga", 0.8456, 0.1758, 0.6507], ["Ga", 0.5993, 0.051, 0.8535], ["O", 0.2628, 0.7309, 0.7214], ["O", 0.6686, 0.3224, 0.7493], ["O", 0.4813, 0.7118, 0.9137], ["O", 0.844, 0.6572, 0.8601], ["Ga", 0.0813, 0.9808, 0.8116], ["O", 0.0495, 0.5911, 0.8232], ["O", 0.8337, 0.6661, 0.6147], ["Si", 0.8354, 0.1839, 0.9302], ["O", 0.4353, 0.6212, 0.7173], ["O", 0.3181, 0.6469, 0.6145], ["O", 0.88, 0.3571, 0.6617], ["Si", 0.5797, 0.6119, 0.798], ["Ga", 0.1566, 0.5042, 0.9486], ["Ga", 0.0509, 0.2959, 0.7202], ["O", 0.8081, 0.318, 0.9221], ["O", 0.6796, 0.8349, 0.6153], ["Ga", 0.7923, 0.6282, 0.682], ["O", 0.6526, 0.8272, 0.9648], ["O", 0.1659, 0.8213, 0.6162], ["Ga", 0.2667, 0.209, 0.878], ["O", 0.669, 0.3425, 0.9656], ["O", 0.8349, 0.8125, 0.6694], ["O", 0.3062, 0.9845, 0.9195], ["O", 0.2319, 0.0304, 0.8697], ["O", 0.9867, 0.318, 0.8187], ["Ga", 0.5133, 0.1707, 0.7339], ["Si", 0.3238, 0.9944, 0.953], ["Ga", 0.234, 0.7341, 0.6389], ["O", 0.4195, 0.2288, 0.7093], ["O", 0.8758, 0.1348, 0.7152], ["O", 0.3437, 0.1916, 0.6166], ["Ga", 0.3591, 0.5157, 0.6387]]}, "definitions": "The barrier for holes is the channel's valence edge less the insulator's, and that for electrons is the insulator's conduction edge less the channel's. By our own rule, the glass's valence edge passes over one filled level for every 20 anions, which in oxides usually puts it 0.2 to 0.7 eV under the highest, and with nitrogen can put it further. Its conduction edge passes over up to as many empty levels that are spread over fewer than ten atoms.", "run_times": ["r²SCAN and HSE06 on the channel's crystal (8 atoms): 8 s on 16 vCPUs (Intel Xeon).", "melt, quench and vibrations of the glass with PET-MAD, 6 runs (117 atoms): 2,373 to 4,207 s each on 4 vCPUs (AMD EPYC).", "r²SCAN relaxation of the glass in the DFT code, 6 runs (117 atoms): 227 to 546 s each on 16 vCPUs (AMD EPYC, Intel Xeon).", "levels of the glass in the DFT code, once with HSE06 and twice with dielectric-dependent PBE0, 6 runs (117 atoms): 322 to 567 s each on 16 vCPUs (AMD EPYC).", "melt and quench of the insulator on the channel with PET-MAD, 10 runs (297 atoms): 1,371 to 3,341 s each on 16 vCPUs (AMD EPYC).", "r²SCAN relaxation of the stack in the DFT code, 10 runs (393 atoms): 191 to 1,178 s each on 16 vCPUs (AMD EPYC, Intel Xeon)."]}